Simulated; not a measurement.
{"subject": "a clean grain boundary", "material": "Nb (bcc)", "boundary": "Σ25 (534)[11-2] symmetric tilt boundary", "method": "Plane-wave PAW DFT in our DFT code, at 0 K, without vibrations or spin–orbit coupling. The cell is a periodic bicrystal of 108 atoms, with two equivalent boundaries about 13 Å apart. r²SCAN relaxed its atoms (to 0.01 eV/Å, from a shaken start in place of the program's test for saddles) and its third vector, with the other two held at r²SCAN's bulk lattice. The boundary's energy is the bicrystal's excess over the perfect crystal, on the same k-points in the plane. The work of separation is the energy to part one boundary into two faces in the same repeat, so it has no plastic work and no larger reconstruction. The faces are as the cut leaves them, and may keep part of the boundary. r²SCAN relaxed the faces on a coarser mesh, and their energy is on the bicrystal's. The values in PBEsol and RPBE are single points on r²SCAN's structures, scaled evenly to each method's own bulk volume. The bicrystal's mesh has 42 k-points, a Gaussian smearing of 0.15 eV is extrapolated to none, and the smooth cutoff's middle is 450 eV in r²SCAN, 450 eV in PBEsol and 450 eV in RPBE. The search for lower electronic states was on for these energies.", "search": "Potentials only proposed the structures. 2,787 trials, many with annealing, varied the grains' slide and the boundary's number of atoms, in repeats of up to 2 coincidence cells. Most ran on the learned potential NEP89, and the learned potential PET-MAD ranked the best. The first two searches, which were independent, ended on the same energy. r²SCAN relaxed 6 candidates, and this is the lowest that ended soundly, or the simplest within 0.003 J/m² plus 0.7% of it. The cut is the weakest that the potential found among 107 flat and wavy ones, with the two weakest compared in r²SCAN.", "lab_check": "This sort missed its lab check, of clean boundaries in metals. The median of three of our higher-energy boundaries stood for a polycrystal. The energies were measured hot, and ours are at 0 K. Works of separation are unchecked.", "our_tests": "These are of samples from all our crystals. Of 62 boundaries searched again, about three times as long and from other seeds, 4 fell by 3 to 5% in energy and no other by over 1%. In 30, grains 1.7 times as thick changed the energy by 1.3% on average (at most 6.5%), and the excess volume by 0.03 Å (10% of its mean). Relaxing 13 again, with no symmetry and the program's own tolerances and test for saddles, left 12 within 0.5%, while one grain of the other transformed. On six, VASP's r²SCAN was within 3% of our DFT code's in the work of separation, and in the energy within 4%, or 0.003 J/m² for a twin of 0.02.", "doubts": ["Some of these results are doubtful; see the notes after them."], "geometry": {"relation": "The upper grain is the lower one turned by 180° about the boundary's normal.", "disorientation_deg": 51.7, "lower_grain's_directions": {"x": "[11-2]", "y": "[-571]"}, "r²SCAN_lattice_constants_A": [3.303, 3.303, 3.303], "in_series": ["symmetric tilt about [11-2], at 156.9° (the tilt angle, which is 0° on (1-10))"]}, "boundary_energy_J_m2": {"r²SCAN": 1.029, "PBEsol": 1.129, "RPBE": 1.012}, "work_of_separation_J_m2": {"r²SCAN": 4.02, "PBEsol": 4.18, "RPBE": 3.43}, "agreement": "The methods agree on the sign of the boundary's energy, and span 11% of r²SCAN's value. The methods agree on the sign of the work of separation, and span 19% of r²SCAN's value.", "r²SCAN_plain_faces": {"about": "r²SCAN relaxed the perfect crystal's slab, 14 Å thick or more and in its smallest repeat, at the flat cut on this plane that the potential found weakest. Where the grains' planes differ, it's the mean of their two slabs. The work to those faces is the work of that cleaving less the boundary's energy.", "work_of_cleaving_the_perfect_crystal_J_m2": 5.08, "work_of_separation_to_those_faces_J_m2": 4.05}, "r²SCAN_form": {"about": "A bond joins atoms within 3.99 Å. An atom is disturbed if its nearest shells, of twelve or more atoms, lie, as a root mean square, over a tenth of the shortest bond from their places in either grain. A hole's radius is the distance from its middle to the nearest nucleus. Counts are for one boundary.", "excess_volume_A3_per_A2": 0.11, "repeat_in_coincidence_cells": 2, "repeat's_area_A2": 77.2, "the_boundary's_plane_is": "no mirror or glide plane", "disturbed_atoms_per_nm2": 25.9, "net_bonds_missing_per_nm2": 0.0, "bonds_cut_in_separation_per_nm2": 62.2, "shortest_distances_A": {"bicrystal": {"Nb–Nb": 2.52}, "bulk": {"Nb–Nb": 2.86}}, "roomiest_hole's_radius_A": {"bicrystal": 2.07, "bulk": 1.85}}, "r²SCAN_sites": {"about": "The 12 most disturbed of the boundary's unlike sites, and then the bulk's.", "columns": ["element", "height_over_the_boundary_A", "in_each_repeat", "bonds", "shortest_bond_A", "mean_bond_A", "voronoi_volume_A3", "bader_charge_e"], "rows": [["Nb", -0.1, 1, 12, 2.65, 2.95, 17.6, -0.17], ["Nb", -0.15, 1, 13, 2.54, 3.01, 17.1, -0.16], ["Nb", -0.08, 1, 16, 2.72, 3.27, 20.5, 0.08], ["Nb", 0.05, 1, 15, 2.79, 3.16, 19.7, 0.12], ["Nb", 1.23, 1, 13, 2.62, 3.03, 17.5, -0.14], ["Nb", -0.07, 1, 14, 2.7, 3.09, 18.7, 0.01], ["Nb", -1.35, 1, 13, 2.52, 3.0, 17.2, -0.13], ["Nb", 1.15, 1, 13, 2.52, 3.0, 17.1, -0.15], ["Nb", -0.03, 1, 14, 2.7, 3.04, 17.8, 0.03], ["Nb", -1.36, 1, 13, 2.62, 3.03, 17.6, -0.14], ["Nb", 1.41, 1, 14, 2.7, 3.09, 18.7, 0.03], ["Nb", 1.61, 1, 15, 2.75, 3.2, 20.0, 0.08], ["Nb", "bulk", null, 14, 2.86, 3.05, 18.0, 0.0]]}, "r²SCAN_other_forms": [{"repeat_in_coincidence_cells": 1, "boundary_energy_J_m2": 1.047, "excess_volume_A3_per_A2": 0.08}, {"repeat_in_coincidence_cells": 2, "boundary_energy_J_m2": 1.074, "excess_volume_A3_per_A2": 0.08}], "r²SCAN_structure": {"about": "The relaxed bicrystal, in Cartesian Å. One boundary lies at z = 12.72, and the other at about 0.", "cell": [[13.486, -4.768, 0.0], [2.697, 4.768, 0.0], [0.0, 0.0, 25.444]], "atoms": ["Nb 12.35 1.29 0.05", "Nb 8.35 -1.12 1.15", "Nb 12.36 -3.59 1.23", "Nb 6.90 1.29 1.35", "Nb 5.52 3.60 1.41", "Nb 11.10 -1.00 1.60", "Nb 1.59 1.31 1.61", "Nb 9.71 1.51 2.39", "Nb 13.73 -0.91 2.52", "Nb 5.51 -0.79 2.69", "Nb 4.13 1.59 2.89", "Nb 9.76 -3.16 3.11", "Nb 2.91 4.02 3.26", "Nb 8.35 -0.61 3.69", "Nb 12.43 -3.02 3.91", "Nb 6.83 1.89 4.02", "Nb 2.76 -0.45 4.32", "Nb 11.13 -0.52 4.50", "Nb 1.55 1.94 4.79", "Nb 9.67 2.02 4.99", "Nb 13.79 -0.37 5.34", "Nb 5.46 -0.23 5.37", "Nb 4.10 2.24 5.77", "Nb 9.78 -2.64 5.87", "Nb 8.30 -0.11 6.29", "Nb 2.88 4.65 6.30", "Nb 6.80 2.41 6.73", "Nb 12.45 -2.48 6.81", "Nb 11.12 0.00 7.22", "Nb 2.78 0.14 7.25", "Nb 6.93 -2.24 7.58", "Nb 1.51 2.59 7.79", "Nb 5.47 0.32 8.12", "Nb 13.78 0.19 8.28", "Nb 9.75 -2.14 8.60", "Nb 4.15 2.81 8.68", "Nb 8.27 0.43 8.87", "Nb 13.62 -4.24 9.32", "Nb 6.83 3.01 9.55", "Nb 12.37 -1.89 9.74", "Nb 11.03 0.50 9.96", "Nb 2.82 0.71 10.03", "Nb 6.96 -1.71 10.11", "Nb 14.88 -1.57 10.87", "Nb 5.41 0.89 11.01", "Nb 13.60 0.81 11.17", "Nb 9.57 -1.59 11.33", "Nb 4.13 3.43 11.36", "Nb 8.21 0.97 11.38", "Nb 6.61 -1.20 12.57", "Nb 2.64 1.31 12.63", "Nb 13.32 -3.65 12.64", "Nb 12.09 -1.22 12.66", "Nb 10.71 1.10 12.69", "Nb 3.84 -1.29 12.77", "Nb 7.83 1.12 13.87", "Nb 3.83 3.59 13.95", "Nb 9.28 -1.29 14.07", "Nb 10.66 -3.60 14.13", "Nb 5.08 1.00 14.32", "Nb 14.59 -1.31 14.33", "Nb 6.47 -1.51 15.11", "Nb 2.45 0.91 15.24", "Nb 10.68 0.79 15.42", "Nb 12.06 -1.59 15.61", "Nb 6.42 3.16 15.83", "Nb 13.27 -4.02 15.98", "Nb 7.84 0.61 16.42", "Nb 3.76 3.02 16.63", "Nb 9.35 -1.89 16.74", "Nb 13.42 0.45 17.04", "Nb 5.06 0.52 17.22", "Nb 14.64 -1.94 17.51", "Nb 6.51 -2.02 17.71", "Nb 2.40 0.37 18.06", "Nb 10.73 0.23 18.09", "Nb 12.08 -2.24 18.49", "Nb 6.40 2.64 18.59", "Nb 7.88 0.11 19.01", "Nb 13.30 -4.65 19.02", "Nb 9.38 -2.41 19.46", "Nb 3.73 2.48 19.54", "Nb 5.06 0.00 19.95", "Nb 13.40 -0.14 19.97", "Nb 9.25 2.24 20.30", "Nb 14.67 -2.59 20.52", "Nb 10.71 -0.32 20.84", "Nb 2.40 -0.19 21.01", "Nb 6.44 2.14 21.32", "Nb 12.03 -2.81 21.40", "Nb 7.91 -0.43 21.59", "Nb 2.56 4.24 22.04", "Nb 9.36 -3.01 22.28", "Nb 3.82 1.89 22.46", "Nb 5.15 -0.50 22.68", "Nb 13.36 -0.71 22.75", "Nb 9.22 1.71 22.83", "Nb 1.30 1.57 23.60", "Nb 10.77 -0.89 23.73", "Nb 2.58 -0.81 23.89", "Nb 6.61 1.59 24.06", "Nb 12.06 -3.43 24.08", "Nb 7.98 -0.97 24.10", "Nb 9.57 1.20 25.30", "Nb 13.54 -1.31 25.35", "Nb 2.86 3.65 25.36", "Nb 4.10 1.22 25.38", "Nb 5.47 -1.10 25.41"]}, "notes_on_the_results": {"doubts": ["The grains are distorted even in their middles (an atom's neighbours lie up to 0.16 Å from their places), so the two boundaries interact. ", "Its other forms may differ from it only in their grains' thickness."]}, "run_times": ["search for the boundary's low forms, on the learned potential NEP89 (in LAMMPS) and the learned potential PET-MAD, 2 runs: 328 to 737 s each on 16 vCPUs (AMD EPYC).", "r²SCAN relaxation of the bulk, in our DFT code (1 atoms): 16 s on 16 vCPUs (AMD EPYC).", "r²SCAN relaxation of one form of the boundary, with single points of it and of the perfect crystal, in our DFT code, 6 runs (52 to 108 atoms): 172 to 716 s each on 16 vCPUs (AMD EPYC, Intel Xeon).", "r²SCAN single points of the bicrystal and the perfect crystal, in our DFT code, 2 runs (108 atoms): 543 to 605 s each on 32 vCPUs (AMD EPYC, Intel Xeon).", "search for the weakest cut, on the learned potential PET-MAD (108 atoms): 78 s on 16 vCPUs (Intel Xeon).", "r²SCAN relaxation and single point of the cleaved cell, in our DFT code, 2 runs (108 atoms): 1,812 to 2,636 s each on 32 vCPUs (AMD EPYC 9755, Intel Xeon).", "PBEsol relaxation of the bulk, in our DFT code (1 atoms): 12 s on 16 vCPUs (AMD EPYC).", "PBEsol single points of the bicrystal and the perfect crystal, in our DFT code (108 atoms): 397 s on 16 vCPUs (AMD EPYC).", "PBEsol single point of the cleaved cell, in our DFT code (108 atoms): 439 s on 32 vCPUs (Intel Xeon).", "RPBE relaxation of the bulk, in our DFT code (1 atoms): 12 s on 16 vCPUs (AMD EPYC).", "RPBE single points of the bicrystal and the perfect crystal, in our DFT code (108 atoms): 908 s on 16 vCPUs (Intel Xeon).", "RPBE single point of the cleaved cell, in our DFT code (108 atoms): 385 s on 32 vCPUs (Intel Xeon).", "r²SCAN single points of the bicrystal and the perfect crystal, in our DFT code (52 atoms): 645 s on 16 vCPUs (Intel Xeon).", "search for the perfect crystal's weakest flat cut, on the learned potential PET-MAD (30 atoms): 22 s on 8 vCPUs (AMD EPYC).", "r²SCAN relaxation and single point of the cleaved cell, in our DFT code (30 atoms): 670 s on 16 vCPUs (Intel Xeon 6975P-C)."]}